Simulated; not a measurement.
{"formula": "TlNi2S3", "space_group": "P-3m1", "property": "spin–orbit splittings at the band edges", "method": {"name": "r²SCAN with spin–orbit coupling", "program": "dft", "known_error": "In our tests on 11 semiconductors with no atom heavier than tellurium, r²SCAN's split-off energies were typically 5% under the measured ones (in Carrier and Wei, arXiv:cond-mat/0403409), while its gaps are usually too narrow, and its spin splittings have had only one test against measurement (Sakano et al., arXiv:1205.3005)."}, "notes": ["The bands, and so the gap, were made self-consistent with spin–orbit coupling, with no atom moved.", "The crystal has an inversion, which with time reversal keeps every level twofold, so no band's spins are split.", "Coordinates of k are in the reciprocal axes of the conventional cell."], "caution": "The crystal's structure or ground state is in some doubt; see the notes after the results.", "values": {"r²SCAN_gap_without_the_coupling_eV": 0.46, "r²SCAN_gap_with_the_coupling_eV": 0.44, "valence_top_at": "M", "conduction_bottom_at": "near k = (0, 0.42, 0.11)", "valence_spin_splitting_meV": 0, "valence_spin_splitting_coefficient_α_eV_Å": 0, "conduction_spin_splitting_meV": 0, "conduction_spin_splitting_coefficient_α_eV_Å": 0}, "structure": {"cell": {"a": 6.661, "c": 6.032}, "sites": [["Tl", "2d", "1/3", "2/3", 0.3764], ["Ni", "1a", 0, 0, 0], ["Ni", "3e", 0.5, 0, 0], ["S", "6i", 0.1707, 0.8293, 0.8152]], "relaxed_in": "r²SCAN", "starting_structure": "a calculated one from the Alexandria database"}, "ground_state": {"method": "r²SCAN", "program": "dft", "energy_above_hull_meV_per_atom": 0, "magnetic_order": "none"}, "notes_on_the_results": {"notes": ["Without the coupling, neither edge is a threefold level that lies clear of the other bands, so no split-off energy is given.", "The remaining notes are on the crystal's structure and ground state.", "Without spin–orbit coupling, a narrow gap in r²SCAN of a compound of Sb, Te, Hg or Tl can be too wide as well as too narrow."]}, "run_times": {"this_property": ["r²SCAN+SOC single point with band energies (12 atoms, 80 k-points, with a search for the band edges over many further k-points): 26 s on 16 vCPUs (Intel Xeon)."]}}